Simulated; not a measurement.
{"material": "amorphous SiO₂/largely crystalline HfO₂ with an oxide layer of 75% Dy and 25% Y", "family": "dipole layers between amorphous silica and largely crystalline hafnia", "design": {"dopant": "Y", "codopant": "Dy", "share": 75}, "added_cations_1e14_per_cm2": {"Dy": 5.44, "Y": 1.81}, "method": "Learned potentials made this structure. NEP89 quenched the two films, and PET-MAD relaxed them, and then, with every mass set to 25 u, melted the middle of the stack at 5000 K, held it at 3200 K for 4.5 ps, cooled it to 1400 K in 9 ps and then to 100 K, and relaxed it. r²SCAN in our DFT code at 500 eV (PAW, Γ point, dipole correction) then relaxed it for up to 12 steps, towards 0.12 eV/Å. Atoms tagged 0 stayed where the potentials put them, and those tagged 2 moved as one body. The undoped stacks' and crystalline oxides' values were calculated beforehand in our DFT code, with the same PAW files. A threshold shift is the vacuum step of a blank, which is the same stack with a layer of HfO₂, less this stack's. The learned potential is poor for open 4f shells, so it melted Y in place of Dy, and only the DFT relaxation tells the two apart. There Dy is trivalent, with its 4f electrons held in the core, so their levels are left out of the gap.", "check_against_measurements": "This method missed its check: for six elements, differences between mean shifts were 0.32 V off, where 0.25 was allowed and predicting no change gives 0.44. That supports a large change's direction, and not its size. The other quantities are unchecked. Measured with Dy alone, in other stacks: about −0.25 V from a 1 nm cap, of which an unknown share reached the interface (Van Elshocht et al., Journal of Vacuum Science and Technology B 27, 209, 2009). Measured with Y alone, in other stacks: −0.14 V for 0.1 nm of its oxide, and −0.22 V for 0.7 nm (Zheng et al., IEEE Transactions on Electron Devices, 2022).", "limits": "There is no silicon channel, gate metal or fixed charge, and the layer was put at the interface by hand. The potentials have no explicit long-range electrostatics. PET-MAD's energies favour large dipoles more than r²SCAN's do, so it probably exaggerates differences between layers. The slab's free faces can set its gap. The melt's height is fixed by an assumed volume for each oxide, which the added thickness mostly repeats.", "note": "This is one small glass. Its step scatters from glass to glass by 0.6 to 1.2 V, depending on the layer, so only the mean of many is a prediction. A state's shares are as our DFT code divides it among the atoms, and another division would give other shares.", "caution": "Some of these results are doubtful; see the notes after them.", "zero_of_the_shifts": "The blank only adds HfO₂ to HfO₂, which should shift nothing, yet its vacuum step lies 0.26 ± 0.05 V from that of the stack with no layer, for an unknown cause. So the zero of these shifts is unsure by about that much, and those from the blank were mostly more negative than the measured ones.", "threshold_shift_of_all_cells_V": {"mean": -0.321, "standard_error": 0.068, "cells": 128, "mean_from_the_stack_with_no_layer": -0.056}, "r2SCAN": {"vacuum_step_hafnia_less_silica_eV": -1.155, "slab_gap_eV": 3.578, "highest_filled_state_shares": {"O": 0.94, "Si": 0.01, "Hf": 0.01, "Dy": 0.03, "Y": 0.01}, "lowest_empty_state_shares": {"O": 0.53, "Si": 0.45, "Hf": 0.0, "Dy": 0.01, "Y": 0.0}, "threshold_shift_V": -0.667, "largest_force_left_eV_per_angstrom": 0.114, "dopants": {"Dy": {"effective_coordination_number": 4.87, "oxygen_bond_angstrom": 2.221, "share_of_its_oxygens_on_Si": 0.59, "share_of_its_oxygens_on_Hf": 0.32}, "Y": {"effective_coordination_number": 5.24, "oxygen_bond_angstrom": 2.272, "share_of_its_oxygens_on_Si": 0.2, "share_of_its_oxygens_on_Hf": 0.6}}, "Si_O_Si_bridges": 40, "oxygens_on_one_Si": 15, "O_O_bonds": 0}, "structure_from_the_learned_potentials": {"cell_angstrom": [10.5, 10.5, 29.0], "elements": "O O Si O O O O O O Si Si Si Si O O Si O Si O O O Si Si O O Si O O Si O O O O Si O Si Si O O Si O O O O O O O O Si O O O Si O O O O Si Si Si Si O Si Si O O O O O Si O O Hf O O Hf O Hf Hf O O O Hf Hf O O Hf O Hf O Hf O O O Hf O Hf O O O O O Hf O O O O O O O O O O O O O O O O Hf O O Hf Hf O O O Hf O O Hf Hf O O O Hf O O Hf Hf O Hf Hf Hf O Dy O O O O Dy O Dy Y O O O O Y O Dy Dy Dy O", "tags": "11001001010010001110111011101010100111100110100101100101011000010011101021212121212121112222221211111221222211121111211111121122221122221221212211111111111111111111", "positions_angstrom": [[9.736, 2.652, 13.055], [4.471, 8.311, 9.773], [0.344, 5.976, 6.085], [9.718, 9.804, 5.273], [6.972, 2.532, 9.498], [4.152, 6.838, 7.771], [7.251, 0.693, 5.157], [8.958, 4.237, 11.026], [0.529, 8.757, 7.392], [6.753, 1.291, 10.548], [0.458, 9.596, 8.764], [3.5, 6.407, 6.344], [5.573, 5.783, 12.872], [6.832, 5.11, 6.635], [0.654, 3.058, 7.816], [5.507, 4.121, 6.503], [6.926, 10.436, 9.637], [8.365, 9.009, 13.486], [7.336, 5.042, 9.107], [6.113, 8.684, 7.777], [3.425, 0.487, 16.774], [6.038, 3.811, 9.328], [9.276, 8.057, 10.781], [4.323, 5.068, 5.888], [1.161, 8.9, 12.56], [2.06, 9.937, 11.586], [10.469, 7.068, 11.281], [5.189, 3.599, 8.011], [0.92, 2.095, 9.14], [5.562, 2.706, 5.631], [8.226, 6.914, 10.313], [8.28, 10.356, 7.361], [5.327, 1.406, 11.252], [6.818, 10.139, 8.044], [4.544, 0.043, 5.241], [2.193, 9.975, 16.676], [1.284, 7.249, 12.203], [5.04, 7.068, 12.027], [2.347, 2.393, 9.783], [5.759, 1.071, 5.794], [3.595, 9.379, 7.392], [2.585, 6.997, 11.27], [6.923, 5.341, 12.014], [9.48, 6.137, 7.014], [1.281, 6.55, 13.639], [8.721, 3.647, 7.365], [3.735, 7.748, 5.382], [1.585, 9.568, 10.037], [0.486, 8.895, 5.758], [10.3, 2.204, 10.344], [9.656, 8.966, 9.506], [1.92, 6.02, 6.562], [4.563, 8.34, 8.196], [8.011, 1.606, 11.551], [1.916, 9.595, 5.313], [5.057, 4.217, 10.475], [0.292, 7.362, 5.188], [3.95, 7.907, 11.237], [7.903, 5.413, 10.763], [8.717, 0.44, 5.889], [3.476, 9.358, 5.763], [0.119, 4.393, 5.606], [10.071, 3.192, 6.6], [9.261, 2.674, 11.495], [9.642, 1.796, 5.888], [0.574, 0.648, 8.388], [3.561, 9.362, 11.844], [4.567, 4.516, 13.175], [6.941, 9.442, 14.048], [8.234, 5.179, 7.502], [8.9, 7.565, 14.03], [5.866, 0.78, 7.391], [6.657, 5.93, 22.316], [8.501, 3.038, 17.888], [4.908, 7.044, 22.025], [6.449, 6.994, 18.599], [6.656, 4.557, 23.788], [4.888, 4.291, 19.646], [1.41, 3.267, 23.416], [6.673, 0.614, 20.203], [3.159, 4.558, 23.787], [6.692, 3.246, 19.711], [8.408, 8.517, 23.412], [3.198, 2.29, 17.486], [1.411, 9.772, 21.829], [1.924, 0.91, 12.225], [8.435, 4.336, 19.648], [10.16, 3.153, 19.734], [3.157, 5.93, 22.313], [3.157, 9.807, 23.788], [10.158, 0.684, 22.312], [10.158, 4.56, 23.789], [3.158, 2.117, 23.843], [6.658, 7.367, 23.841], [1.276, 9.667, 19.742], [1.409, 4.521, 21.832], [10.263, 6.916, 18.54], [1.285, 5.529, 18.103], [6.858, 8.563, 19.78], [1.135, 0.055, 17.874], [6.954, 1.586, 16.084], [8.406, 4.522, 21.833], [8.408, 3.266, 23.416], [10.188, 5.644, 20.208], [10.158, 2.118, 23.84], [3.157, 7.366, 23.838], [4.908, 1.795, 22.025], [10.158, 7.37, 23.84], [8.365, 5.942, 18.33], [3.072, 5.923, 16.246], [2.535, 8.428, 16.843], [8.406, 9.771, 21.828], [3.021, 3.239, 15.776], [10.192, 0.519, 20.126], [3.179, 3.099, 19.551], [1.64, 7.828, 19.178], [8.407, 7.046, 22.024], [3.163, 5.63, 20.075], [4.581, 8.052, 18.796], [6.738, 1.888, 18.07], [9.808, 8.561, 19.539], [4.967, 5.631, 18.081], [10.117, 1.783, 18.02], [6.658, 0.681, 22.315], [6.594, 5.697, 20.219], [3.147, 0.031, 20.036], [10.157, 9.81, 23.782], [1.409, 8.517, 23.412], [4.908, 9.768, 21.831], [1.409, 1.798, 22.025], [8.364, 9.909, 19.755], [1.43, 4.215, 19.692], [4.909, 4.519, 21.83], [6.659, 2.117, 23.841], [6.658, 9.808, 23.787], [4.908, 8.514, 23.414], [1.308, 3.001, 17.842], [8.408, 1.798, 22.024], [3.158, 0.681, 22.316], [3.097, 6.817, 18.041], [1.408, 7.047, 22.023], [5.054, 9.793, 19.647], [10.157, 5.932, 22.316], [4.909, 3.266, 23.414], [10.092, 7.338, 16.63], [0.432, 8.179, 14.858], [6.011, 6.284, 14.344], [9.495, 9.993, 14.186], [6.94, 4.411, 15.871], [10.229, 1.897, 15.989], [3.746, 2.776, 11.412], [7.008, 7.854, 16.898], [8.448, 3.03, 15.228], [1.271, 4.653, 15.99], [1.494, 10.1, 15.244], [5.684, 0.103, 17.947], [8.458, 0.384, 17.998], [5.032, 3.011, 17.793], [4.829, 4.723, 15.52], [9.705, 4.772, 15.449], [8.068, 6.278, 15.633], [6.876, 9.922, 16.106], [0.462, 1.035, 13.986], [8.583, 9.016, 11.87]]}, "structure_after_r2SCAN": {"cell_angstrom": [10.5, 10.5, 29.0], "elements": "O O Si O O O O O O Si Si Si Si O O Si O Si O O O Si Si O O Si O O Si O O O O Si O Si Si O O Si O O O O O O O O Si O O O Si O O O O Si Si Si Si O Si Si O O O O O Si O O Hf O O Hf O Hf Hf O O O Hf Hf O O Hf O Hf O Hf O O O Hf O Hf O O O O O Hf O O O O O O O O O O O O O O O O Hf O O Hf Hf O O O Hf O O Hf Hf O O O Hf O O Hf Hf O Hf Hf Hf O Dy O O O O Dy O Dy Y O O O O Y O Dy Dy Dy O", "tags": "11001001010010001110111011101010100111100110100101100101011000010011101021212121212121112222221211111221222211121111211111121122221122221221212211111111111111111111", "positions_angstrom": [[9.794, 2.682, 12.971], [4.526, 8.327, 9.771], [0.344, 5.976, 6.085], [9.718, 9.804, 5.273], [6.98, 2.519, 9.479], [4.152, 6.838, 7.771], [7.251, 0.693, 5.157], [9.012, 4.236, 10.933], [0.529, 8.757, 7.392], [6.78, 1.284, 10.54], [0.458, 9.596, 8.764], [3.5, 6.407, 6.344], [5.618, 5.732, 12.827], [6.832, 5.11, 6.635], [0.654, 3.058, 7.816], [5.507, 4.121, 6.503], [6.928, 10.429, 9.636], [8.395, 8.955, 13.366], [7.329, 5.02, 9.091], [6.113, 8.684, 7.777], [3.542, 0.398, 16.502], [6.039, 3.792, 9.32], [9.302, 8.016, 10.695], [4.323, 5.068, 5.888], [1.168, 8.82, 12.449], [2.096, 9.875, 11.526], [10.51, 7.009, 11.122], [5.189, 3.599, 8.011], [0.969, 2.087, 9.112], [5.562, 2.706, 5.631], [8.226, 6.895, 10.248], [8.28, 10.356, 7.361], [5.372, 1.414, 11.276], [6.818, 10.139, 8.044], [4.544, 0.043, 5.241], [2.292, 9.91, 16.419], [1.31, 7.172, 12.066], [5.074, 7.013, 11.988], [2.408, 2.369, 9.732], [5.759, 1.071, 5.794], [3.595, 9.379, 7.392], [2.629, 6.95, 11.16], [6.968, 5.29, 11.966], [9.48, 6.137, 7.014], [1.297, 6.452, 13.49], [8.721, 3.647, 7.365], [3.735, 7.748, 5.382], [1.62, 9.52, 9.981], [0.486, 8.895, 5.758], [10.365, 2.194, 10.322], [9.647, 8.962, 9.45], [1.92, 6.02, 6.562], [4.563, 8.34, 8.196], [8.066, 1.604, 11.501], [1.916, 9.595, 5.313], [5.052, 4.198, 10.458], [0.292, 7.362, 5.188], [3.992, 7.86, 11.206], [7.931, 5.393, 10.711], [8.717, 0.44, 5.889], [3.476, 9.358, 5.763], [0.119, 4.393, 5.606], [10.071, 3.192, 6.6], [9.303, 2.684, 11.423], [9.642, 1.796, 5.888], [0.574, 0.648, 8.388], [3.58, 9.294, 11.845], [4.621, 4.461, 13.112], [6.932, 9.353, 13.829], [8.234, 5.179, 7.502], [8.965, 7.51, 13.862], [5.866, 0.78, 7.391], [6.775, 5.895, 22.051], [8.631, 2.991, 17.666], [5.026, 7.009, 21.76], [6.554, 6.98, 18.364], [6.774, 4.522, 23.523], [5.005, 4.261, 19.387], [1.527, 3.232, 23.151], [6.795, 0.582, 19.942], [3.277, 4.523, 23.522], [6.797, 3.219, 19.459], [8.526, 8.482, 23.147], [3.311, 2.19, 17.271], [1.528, 9.737, 21.564], [1.955, 0.852, 12.138], [8.548, 4.301, 19.391], [10.275, 3.116, 19.516], [3.275, 5.895, 22.048], [3.275, 9.772, 23.523], [10.276, 0.649, 22.047], [10.276, 4.525, 23.524], [3.276, 2.082, 23.577], [6.776, 7.332, 23.576], [1.383, 9.615, 19.487], [1.527, 4.486, 21.567], [10.384, 6.869, 18.318], [1.386, 5.474, 17.852], [6.948, 8.531, 19.562], [1.257, -0.001, 17.626], [7.07, 1.539, 15.862], [8.524, 4.487, 21.568], [8.526, 3.231, 23.15], [10.296, 5.594, 19.96], [10.276, 2.084, 23.575], [3.275, 7.331, 23.573], [5.026, 1.76, 21.76], [10.276, 7.335, 23.575], [8.469, 5.906, 18.091], [3.181, 5.84, 16.024], [2.588, 8.35, 16.571], [8.524, 9.736, 21.563], [3.121, 3.129, 15.573], [10.302, 0.486, 19.855], [3.318, 3.06, 19.326], [1.76, 7.78, 18.943], [8.525, 7.011, 21.759], [3.284, 5.598, 19.808], [4.686, 8.038, 18.505], [6.854, 1.861, 17.834], [9.93, 8.528, 19.293], [5.096, 5.6, 17.817], [10.236, 1.734, 17.836], [6.775, 0.646, 22.05], [6.703, 5.666, 19.963], [3.254, 0.002, 19.772], [10.275, 9.775, 23.516], [1.527, 8.482, 23.147], [5.025, 9.733, 21.566], [1.527, 1.763, 21.76], [8.469, 9.855, 19.493], [1.553, 4.165, 19.438], [5.027, 4.484, 21.565], [6.777, 2.082, 23.576], [6.776, 9.773, 23.522], [5.026, 8.479, 23.149], [1.443, 2.919, 17.658], [8.526, 1.763, 21.759], [3.275, 0.646, 22.051], [3.205, 6.771, 17.788], [1.525, 7.012, 21.758], [5.158, 9.753, 19.4], [10.275, 5.897, 22.051], [5.027, 3.231, 23.149], [10.144, 7.325, 16.446], [0.492, 8.129, 14.695], [6.076, 6.232, 14.286], [9.48, 9.95, 14.121], [7.075, 4.351, 15.742], [10.378, 1.879, 15.804], [3.768, 2.76, 11.407], [7.165, 7.875, 16.716], [8.571, 3.005, 15.071], [1.392, 4.584, 15.727], [1.565, 10.052, 15.007], [5.74, 0.118, 17.722], [8.556, 0.351, 17.758], [5.129, 2.986, 17.524], [4.958, 4.599, 15.445], [9.814, 4.757, 15.321], [8.162, 6.233, 15.491], [6.848, 9.891, 15.868], [0.457, 0.974, 13.836], [8.661, 9.011, 11.768]]}, "notes_on_the_results": {"known_limit": "Where our DFT code holds a lanthanide's 4f shell in the core, it uses pslibrary's PAW files with an added f projector. That projector was set by agreement with VASP, so a repeat in VASP isn't wholly independent. "}, "run_times": ["melt and quench of 2 cells with the learned potential PET-MAD, 64 runs (164 atoms): 2,912 to 4,964 s each on 4 vCPUs (AMD EPYC, Intel Xeon).", "r²SCAN relaxation in our DFT code, 128 runs (164 atoms): 131 to 1,145 s each on 16 vCPUs (AMD EPYC, Intel Xeon).", "HSE06 single point in our DFT code, 4 runs (164 atoms): 548 to 1,209 s each on 16 vCPUs (AMD EPYC, Intel Xeon)."]}